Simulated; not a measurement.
{"series": "Hyperfine couplings: added H atoms in amorphous In–Ga–Zn oxide (In:Ga:Zn = 3:2:1)", "what_changes": "the site", "about": "These values are gathered from the members' own records, and the series may have further members that aren't given here. A pair of members is compared in the methods that have both. The methods disagree on it if two put it in opposite orders, each by more than any stated margin, and it's otherwise too close to tell if one is within that margin. Signs are counted likewise. A percentage is null where the mean size is within the margin. Agreement between methods doesn't show that they're right.", "quantities": [{"quantity": "the standard deviation of the whole ESR pattern at charge 0 (with a neutral H atom or a hole on O), in mT", "methods_and_checks": ["Plane-wave PAW DFT in VASP 6.6.1, with the potentials In_d, Ga_d_GW, Zn, O and H, at 450 eV, in a periodic amorphous cell of about 72 metal atoms, made self-consistent at the one k-point (¼, ¼, ¼). Each run begins with a rough one in PBEsol, which in a charged cell gives a BRMIX warning, as it starts from neutral atoms. Every run is a single point at a structure that r²SCAN relaxed in our DFT code, in a cell that a learned potential had quenched. A defect's structure is a minimum from a search about one site. It needn't be the lowest there, nor its charge the stable one. The cell has one defect for about 100 O, and a uniform background cancels any charge. Its O are matched to the perfect film's by the least movement, which also names any vacant site, and a distance from the defect is from the nearest of that site and its H. r²SCAN and LAK are meta-GGAs, and HSE06 is a screened hybrid. A hyperfine coupling, as ESR or ENDOR sees it, is between the cell's one unpaired electron and a nucleus, with the atoms at rest, scalar relativity and no spin–orbit coupling. It has an isotropic (Fermi contact) part and a dipolar one, and its principal values include both. The core's polarisation is included for O, and left out for the metals. The nuclear g-factors are 5.586 for ¹H, −0.758 for ¹⁷O, 1.231 for ¹¹⁵In, 1.344 for ⁶⁹Ga and 0.350 for ⁶⁷Zn, from PySCF's table. An atom's spin is that within its own sphere, so the atoms' spins add up to less than one, and H's small sphere holds only about 37% of a neutral H atom's. The spread is the share of the atoms over which the spin lies, by the participation ratio of their spins' sizes. The pattern's standard deviation is that in field of all the ESR lines together, resolved splittings included, from the couplings of all the cell's In, Ga and H, taken as those isotopes, over all directions, at a g of 2 and in a much greater field. It isn't one line's width, and where one nucleus gives most of it, ESR may see separate lines. In, Ga and Zn count as bonded to O within 2.65, 2.35 and 2.5 Å, and to H within 2.45, 2.2 and 2.25, and H to O within 1.3. Such a form is almost never the stable one, and many sites have none. Of about 2,100, 99% lay over the mean of the two neighbouring charges in HSE06, and a neutral H atom by 1.7 to 3.2 eV. In eight small radicals in r²SCAN, each element's largest principal values were on average within 3% of those of PySCF with all electrons. In another, whose spin lies in a p orbital of O, r²SCAN's isotropic part there was 50% too large, and HSE06's 4%. At a Zn with spin in its d shell, the core's term that is left out can exceed the isotropic coupling. In six defects' cells in r²SCAN, four k-points moved the largest isotropic coupling by at most 3%, though in three the gap closed, so a larger cell, which wasn't tried, might not hold the electron so. LAK's and HSE06's values are at r²SCAN's structure, and would differ at their own. No second code has repeated a film. Against the largest principal values at ten nuclei, of interstitial Zn in ZnSe, H in CaF₂, muonium in MgO and the radicals ZnH, GaO and InO, HSE06's median miss was 5%, with eight within 30%, which passes our bars of 15% and three quarters. r²SCAN's was 5%, and LAK's 6%. But the only Ga and In among them, in GaO and InO, were 46 and 68% too small in HSE06, 30 and 44% in r²SCAN, and 10 and 12% in LAK. We found no measured coupling of a vacancy, or in a film."], "members": [{"member": "cell 2, site 113", "note": "Its form relaxes to another structure in HSE06, and ionises."}, {"member": "cell 5, site 109", "r²SCAN": 29.0, "LAK": 28.0, "HSE06": 29.1}, {"member": "cell 7, site 78", "r²SCAN": 17.6, "LAK": 17.8, "HSE06": 18.6}, {"member": "cell 8, site 107", "note": "Its form relaxes to another structure in HSE06, and ionises."}]}, {"quantity": "¹H's isotropic coupling at an H that isn't a hydroxyl's at charge 0 (with a neutral H atom or a hole on O), in MHz", "methods_and_checks": ["Plane-wave PAW DFT in VASP 6.6.1, with the potentials In_d, Ga_d_GW, Zn, O and H, at 450 eV, in a periodic amorphous cell of about 72 metal atoms, made self-consistent at the one k-point (¼, ¼, ¼). Each run begins with a rough one in PBEsol, which in a charged cell gives a BRMIX warning, as it starts from neutral atoms. Every run is a single point at a structure that r²SCAN relaxed in our DFT code, in a cell that a learned potential had quenched. A defect's structure is a minimum from a search about one site. It needn't be the lowest there, nor its charge the stable one. The cell has one defect for about 100 O, and a uniform background cancels any charge. Its O are matched to the perfect film's by the least movement, which also names any vacant site, and a distance from the defect is from the nearest of that site and its H. r²SCAN and LAK are meta-GGAs, and HSE06 is a screened hybrid. A hyperfine coupling, as ESR or ENDOR sees it, is between the cell's one unpaired electron and a nucleus, with the atoms at rest, scalar relativity and no spin–orbit coupling. It has an isotropic (Fermi contact) part and a dipolar one, and its principal values include both. The core's polarisation is included for O, and left out for the metals. The nuclear g-factors are 5.586 for ¹H, −0.758 for ¹⁷O, 1.231 for ¹¹⁵In, 1.344 for ⁶⁹Ga and 0.350 for ⁶⁷Zn, from PySCF's table. An atom's spin is that within its own sphere, so the atoms' spins add up to less than one, and H's small sphere holds only about 37% of a neutral H atom's. The spread is the share of the atoms over which the spin lies, by the participation ratio of their spins' sizes. The pattern's standard deviation is that in field of all the ESR lines together, resolved splittings included, from the couplings of all the cell's In, Ga and H, taken as those isotopes, over all directions, at a g of 2 and in a much greater field. It isn't one line's width, and where one nucleus gives most of it, ESR may see separate lines. In, Ga and Zn count as bonded to O within 2.65, 2.35 and 2.5 Å, and to H within 2.45, 2.2 and 2.25, and H to O within 1.3. Such a form is almost never the stable one, and many sites have none. Of about 2,100, 99% lay over the mean of the two neighbouring charges in HSE06, and a neutral H atom by 1.7 to 3.2 eV. In eight small radicals in r²SCAN, each element's largest principal values were on average within 3% of those of PySCF with all electrons. In another, whose spin lies in a p orbital of O, r²SCAN's isotropic part there was 50% too large, and HSE06's 4%. At a Zn with spin in its d shell, the core's term that is left out can exceed the isotropic coupling. In six defects' cells in r²SCAN, four k-points moved the largest isotropic coupling by at most 3%, though in three the gap closed, so a larger cell, which wasn't tried, might not hold the electron so. LAK's and HSE06's values are at r²SCAN's structure, and would differ at their own. No second code has repeated a film. Against the largest principal values at ten nuclei, of interstitial Zn in ZnSe, H in CaF₂, muonium in MgO and the radicals ZnH, GaO and InO, HSE06's median miss was 5%, with eight within 30%, which passes our bars of 15% and three quarters. r²SCAN's was 5%, and LAK's 6%. But the only Ga and In among them, in GaO and InO, were 46 and 68% too small in HSE06, 30 and 44% in r²SCAN, and 10 and 12% in LAK. We found no measured coupling of a vacancy, or in a film."], "members": [{"note": "Its form relaxes to another structure in HSE06, and ionises."}, {"r²SCAN": 1057.0, "LAK": 1050.0, "HSE06": 1071.0}, {"r²SCAN": 827.0, "LAK": 814.0, "HSE06": 894.0}, {"note": "Its form relaxes to another structure in HSE06, and ionises."}]}, {"quantity": "⁶⁷Zn's isotropic coupling at the metal with the most spin at charge 0 (with a neutral H atom or a hole on O), in MHz", "methods_and_checks": ["Plane-wave PAW DFT in VASP 6.6.1, with the potentials In_d, Ga_d_GW, Zn, O and H, at 450 eV, in a periodic amorphous cell of about 72 metal atoms, made self-consistent at the one k-point (¼, ¼, ¼). Each run begins with a rough one in PBEsol, which in a charged cell gives a BRMIX warning, as it starts from neutral atoms. Every run is a single point at a structure that r²SCAN relaxed in our DFT code, in a cell that a learned potential had quenched. A defect's structure is a minimum from a search about one site. It needn't be the lowest there, nor its charge the stable one. The cell has one defect for about 100 O, and a uniform background cancels any charge. Its O are matched to the perfect film's by the least movement, which also names any vacant site, and a distance from the defect is from the nearest of that site and its H. r²SCAN and LAK are meta-GGAs, and HSE06 is a screened hybrid. A hyperfine coupling, as ESR or ENDOR sees it, is between the cell's one unpaired electron and a nucleus, with the atoms at rest, scalar relativity and no spin–orbit coupling. It has an isotropic (Fermi contact) part and a dipolar one, and its principal values include both. The core's polarisation is included for O, and left out for the metals. The nuclear g-factors are 5.586 for ¹H, −0.758 for ¹⁷O, 1.231 for ¹¹⁵In, 1.344 for ⁶⁹Ga and 0.350 for ⁶⁷Zn, from PySCF's table. An atom's spin is that within its own sphere, so the atoms' spins add up to less than one, and H's small sphere holds only about 37% of a neutral H atom's. The spread is the share of the atoms over which the spin lies, by the participation ratio of their spins' sizes. The pattern's standard deviation is that in field of all the ESR lines together, resolved splittings included, from the couplings of all the cell's In, Ga and H, taken as those isotopes, over all directions, at a g of 2 and in a much greater field. It isn't one line's width, and where one nucleus gives most of it, ESR may see separate lines. In, Ga and Zn count as bonded to O within 2.65, 2.35 and 2.5 Å, and to H within 2.45, 2.2 and 2.25, and H to O within 1.3. Such a form is almost never the stable one, and many sites have none. Of about 2,100, 99% lay over the mean of the two neighbouring charges in HSE06, and a neutral H atom by 1.7 to 3.2 eV. In eight small radicals in r²SCAN, each element's largest principal values were on average within 3% of those of PySCF with all electrons. In another, whose spin lies in a p orbital of O, r²SCAN's isotropic part there was 50% too large, and HSE06's 4%. At a Zn with spin in its d shell, the core's term that is left out can exceed the isotropic coupling. In six defects' cells in r²SCAN, four k-points moved the largest isotropic coupling by at most 3%, though in three the gap closed, so a larger cell, which wasn't tried, might not hold the electron so. LAK's and HSE06's values are at r²SCAN's structure, and would differ at their own. No second code has repeated a film. Against the largest principal values at ten nuclei, of interstitial Zn in ZnSe, H in CaF₂, muonium in MgO and the radicals ZnH, GaO and InO, HSE06's median miss was 5%, with eight within 30%, which passes our bars of 15% and three quarters. r²SCAN's was 5%, and LAK's 6%. But the only Ga and In among them, in GaO and InO, were 46 and 68% too small in HSE06, 30 and 44% in r²SCAN, and 10 and 12% in LAK. We found no measured coupling of a vacancy, or in a film."], "members": [{"note": "Its form relaxes to another structure in HSE06, and ionises."}, {"member": "cell 7, site 78, Zn 67 (4 O and 1 H)", "r²SCAN": -66.0, "LAK": -66.0}, {"note": "Its form relaxes to another structure in HSE06, and ionises."}]}]}